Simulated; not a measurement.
{"formula": "Rh3TeBr7", "space_group": "P3m1", "property": "spin–orbit splittings at the band edges", "method": {"name": "r²SCAN with spin–orbit coupling", "program": "dft", "known_error": "In our tests on 11 semiconductors with no atom heavier than tellurium, r²SCAN's split-off energies were typically 5% under the measured ones (in Carrier and Wei, arXiv:cond-mat/0403409), while its gaps are usually too narrow, and its spin splittings have had only one test against measurement (Sakano et al., arXiv:1205.3005)."}, "notes": ["The bands, and so the gap, were made self-consistent with spin–orbit coupling, with no atom moved.", "Coordinates of k are in the reciprocal axes of the conventional cell.", "The remaining notes are on the crystal's structure and ground state.", "In our tests on compounds of Rh, Ir, Pd, Pt or Au with oxygen or a halogen, the gap in r²SCAN+rVV10 was typically 30 to 50% narrower than HSE06's, which may itself be too wide."], "structure": {"cell": {"a": 7.408, "c": 5.971}, "sites": [["Rh", "3d", 0.1669, 0.8331, 0], ["Te", "1a", 0, 0, 0.2369], ["Br", "1b", "1/3", "2/3", 0.7377], ["Br", "3d", 0.4926, 0.5074, 0.226], ["Br", "3d", 0.8402, 0.1598, 0.7719]], "relaxed_in": "r²SCAN+rVV10", "starting_structure": "a calculated one, made by putting other elements into a structure from the Materials Project or the Crystallography Open Database and relaxing it with the learned potential PET-OMat"}, "values": {"r²SCAN_gap_without_the_coupling_eV": 1.25, "r²SCAN_gap_with_the_coupling_eV": 1.21, "valence_top_at": "near k = (0.42, 0, 0.33)", "conduction_bottom_at": "near k = (0, 0.48, 0.35)", "valence_spin_splitting_meV": 32, "conduction_spin_splitting_meV": 0}, "ground_state": {"method": "r²SCAN+rVV10", "program": "dft", "energy_above_hull_meV_per_atom": 11, "magnetic_order": "none"}, "notes_on_the_results": {"notes": ["Without the coupling, neither edge is a threefold level that lies clear of the other bands, so no split-off energy is given.", "Spins at the valence edge: the band's two branches lie 32 meV apart. The edge lies 0.193 Å⁻¹ from L, where time reversal makes them meet, and 41 meV higher than the band there. That is more than the splitting, so the edge has been moved by something else, and no linear coefficient describes it. Close to L the band's branches part by 2αk, with α of 0.27 eV Å along [0 0 1], 0.09 along [0 1 0], and next to nothing at right angles to both, which doesn't count as the edge's.", "Spins at the conduction edge: the band's two branches lie within 1 meV of each other. The edge lies 0.155 Å⁻¹ from L, where time reversal makes them meet, and 10 meV lower than the band there. That is more than the splitting, so the edge has been moved by something else, and no linear coefficient describes it. Close to L the band's branches part by 2αk, with α of 0.07 eV Å roughly along [2 1 0], 0.05 along [0 1 0], and next to nothing at right angles to both, which doesn't count as the edge's."]}, "run_times": {"this_property": ["r²SCAN single point, 2 runs (11 atoms): 11 s (36 k-points) and 38 s (175 k-points) on 4 vCPUs (Intel Xeon).", "r²SCAN single point with band energies, 3 runs (11 atoms, 36 k-points): from 36 s (bands at 48 k-points) to 48 s (bands at 56 k-points) on 4 vCPUs (Intel Xeon), summing to 2.2 min.", "r²SCAN+SOC single point with band energies (11 atoms, 36 k-points, with a search for the band edges over many further k-points): 49 s on 16 vCPUs (Intel Xeon).", "Together these used 25 vCPU-minutes."]}}